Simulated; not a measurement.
{"formula": "Co2Al9", "space_group": "P2_1/c", "property": "core-level shift in X-ray photoemission", "of": {"line": "Co 2p", "reference": "CoTe₂, in space group 164"}, "method": {"name": "r²SCAN without spin–orbit coupling, with a core electron lifted to the Fermi level on one atom in a supercell of 44 atoms, and the valence electrons relaxed (ΔSCF). Our own script subtracts the reference crystal's result", "program": "VASP 6.6.1", "known_error": "In our tests on 43 lines of metals it missed the measured shifts by 0.3 eV on average, and Pd's and Pt's in intermetallics were about 0.6 too high."}, "notes": ["A positive shift is a higher binding energy than the reference's. The initial-state part is from the level's depth in the ground state, and the screening part is positive where the hole is screened less well than in the reference. Satellites, vibrations and surfaces are left out.", "The level's depth is from the crystal's own cell, and the screening part from two runs of the supercell with the same settings, with the hole and without. There the hole's atom is a species of its own, and the others may have softer PAW files.", "The reference was calculated at its structure as relaxed in r²SCAN+rVV10."], "structure": {"cell": {"a": 6.144, "b": 6.234, "c": 8.473, "beta": 95.11}, "sites": [["Co", "4e", 0.2636, 0.1179, 0.8335], ["Al", "2a", 0, 0, 0], ["Al", "4e", 0.0874, 0.71, 0.2296], ["Al", "4e", 0.216, 0.1141, 0.5435], ["Al", "4e", 0.3905, 0.6915, 0.4972], ["Al", "4e", 0.4068, 0.0362, 0.267]], "relaxed_in": "r²SCAN", "starting_structure": "a calculated one from the Materials Project"}, "values": {"binding_energy_from_the_fermi_level_eV": 778.48, "binding_energy_shift_eV": 0.42, "initial_state_part_eV": 0.37, "screening_part_eV": 0.05, "counted_from": "the Fermi level", "reference_counted_from": "the Fermi level"}, "ground_state": {"method": "r²SCAN", "program": "our DFT code", "energy_above_hull_meV_per_atom": 0, "magnetic_order": "none"}, "run_times": {"this_property": ["VASP, r²SCAN ground state with its core levels, 2 runs: 1.9 min (3 atoms, 3,600 k-points) and 6.6 min (22 atoms, 280 k-points) on 16 vCPUs (AMD EPYC).", "VASP, r²SCAN ΔSCF core-level binding energy from a ground state and a core-hole run, 2 runs: 9.1 min (44 atoms, 36 k-points) and 18 min (54 atoms, 25 k-points) on 16 vCPUs (AMD EPYC).", "Together these used 9.5 vCPU-hours.", "Its runs, timed or not, include those on its reference."]}}